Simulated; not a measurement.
{"material": "HfW₂ on 4H-SiC(000-1)", "family": "contacts to silicon carbide", "design": {"semiconductor": "4H-SiC", "face": "(000-1)", "contact": "HfW2"}, "name": "HfW₂ on 4H-SiC(000-1)", "semiconductor": "4H-SiC", "semiconductor_face": "(000-1)", "contact": "HfW2", "contact_structure": "relaxed from COD 1538989", "contact_space_group": "Fd-3m", "spin": "none, so any magnetic order is left out", "terminating_element": null, "segregated_element": null, "method": "Periodic cells of alternating semiconductor and contact, each with two interfaces and its own orientation of the contact, which takes the strain. The learned potential PET-MAD chose each cell's endings and arrangement. Our DFT code then relaxed all but the semiconductor's middle in r²SCAN (PAW, 480 eV). A barrier joins r²SCAN's Fermi level to the bulk's HSE06 band edges through the electrostatic potential in that middle, with spin–orbit coupling in the valence edge. It is the named face's, and the interface energy is the mean of that face's and the opposite one's. The interface energy is against the bulk semiconductor and the strained contact, whose strain energy is the learned potential's, at the chemical potentials given, which are in the middle of any range that is left free, and against the pure element for any added atoms. That with no reservoir has each cell at the potentials that favour it least, of those that the two crystals allow. A relaxation has settled once its forces are under 0.12 eV/Å and the next step promises under 0.03 eV, or once they are under 0.35 eV/Å and two steps have gained under 0.03 eV.", "check_against_measurements": {"summary": "This method failed its comparison with measurements on such contacts. Against 8 published barriers of cleanly laid or reacted contacts on bare 6H-SiC, it was 0.39 eV off (root mean square), and 0.18 eV too high on average. Seven more, on oxygen-covered 3C-SiC, were 0.71 eV too low. Over all 15, the difference between two contacts was 0.51 eV off, which is worse than the 0.41 eV of predicting none, and had the right sign in only 12 of 23 pairs that differ by 0.2 eV or more. Most compounds, and interface energies, are unchecked. The calculated gaps are 0.11 to 0.14 eV under the measured ones in Hara's thesis (Kyoto University). So these values are this method's, and aren't known to be a real contact's.", "properties": {}}, "notes": ["with one cell, the barrier is that of the arrangement found, and another search could give a different one", "on this polar face the barrier is rough, as the potential's slope in the semiconductor's middle is followed in a straight line to the face", "every interface is clean and at 0 K; the search lets the outer 3 to 4 Å of each crystal mix, which for a reactive metal can take up most or all of the contact, as that may be only 11 Å thick", "the search is short and can miss the lowest arrangement, and the barriers have no image lowering or band bending", "the k-mesh is shifted to leave out the zone's centre, so states at a band's very edge aren't sampled; a negative barrier means that the Fermi level lies in the band, and its size is rough", "VASP supplied the band edges' small steps from the k-mesh to the true extrema, and the spin–orbit shift", "the search could add or remove outer atoms, so the element that meets the contact needn't be the one that usually ends this face"], "electron_barrier_eV": 1.51, "hole_barrier_eV": 1.63, "hse06_band_gap_eV": 3.14, "interface_energy_J_per_m2": 0.62, "interface_energy_with_no_reservoir_J_per_m2": 0.93, "values_are": "means over the cells", "cells_without_a_result": 0, "barrier_standard_error_eV": 0.27, "barrier_standard_error_is": "from the 0.27 eV by which such a contact's cells usually scatter", "chemical_potentials_against_the_elements_eV": {"Si": -0.36, "C": -0.36, "Hf": -0.25, "W": -0.12}, "cells": [{"contact_face": "(111)", "contact_strains_percent": [-0.7, -0.7], "area_angstrom2": 24.6, "formula": "C21Hf7Si23W12", "electron_barrier_eV": 1.51, "hole_barrier_eV": 1.63, "interface_energy_J_per_m2": 0.62, "rough_electron_barrier_at_the_opposite_face_eV": 1.06, "k_mesh": [6, 6, 1], "largest_force_eV_per_angstrom": 0.113, "relaxation_settled": true, "thickest_mixed_layer_angstrom": 0.0, "contact_atoms": 19, "contact_atoms_over_3.6_angstrom_from_the_semiconductors": 12, "structure_from_the_learned_potential": {"lattice_angstrom": [[4.614, 2.664, 0.0], [-4.614, 2.664, 0.0], [1.527, 0.881, 32.776]], "species": ["W", "W", "W", "Hf", "W", "Hf", "Si", "Si", "Si", "C", "C", "C", "Si", "Si", "Si", "C", "C", "C", "Si", "Si", "Si", "C", "C", "C", "Si", "Si", "Si", "C", "C", "C", "Si", "Si", "Si", "C", "C", "C", "Si", "Si", "Si", "C", "C", "C", "Si", "Si", "Si", "C", "C", "C", "Si", "Si", "Hf", "W", "W", "W", "Hf", "W", "Hf", "W", "W", "W", "Hf", "W", "Hf"], "cartesian_positions_angstrom": [[0.79, 3.123, -12.22], [-3.83, 3.102, -12.223], [-1.538, 1.787, -12.224], [-1.531, 4.444, -10.516], [-3.073, 1.783, -9.833], [0.002, 1.779, -9.805], [-0.023, 3.616, -7.878], [-3.009, 3.542, -7.876], [3.034, 3.502, -7.876], [0.0, 1.778, -7.314], [1.537, 4.44, -7.256], [-1.538, 4.441, -7.199], [0.0, 1.778, -5.382], [1.538, 4.442, -5.349], [-1.537, 4.441, -5.323], [1.531, 0.889, -4.733], [-1.535, 0.896, -4.733], [0.005, 3.548, -4.733], [1.538, 0.888, -2.832], [-1.538, 0.888, -2.832], [0.0, 3.552, -2.832], [-1.538, 2.664, -2.209], [0.0, 0.0, -2.209], [1.538, 2.664, -2.209], [-1.538, 2.664, -0.315], [0.0, 0.0, -0.315], [1.538, 2.664, -0.315], [1.538, 0.888, 0.315], [-1.538, 0.888, 0.315], [0.0, 3.552, 0.315], [1.538, 0.888, 2.203], [-1.538, 0.888, 2.203], [0.0, 3.552, 2.203], [0.0, 1.776, 2.826], [1.538, 4.44, 2.826], [-1.538, 4.44, 2.826], [-0.001, 1.775, 4.72], [1.538, 4.44, 4.72], [-1.538, 4.439, 4.72], [1.538, 0.888, 5.356], [-1.539, 0.886, 5.355], [0.001, 3.55, 5.355], [0.028, 3.532, 7.242], [3.047, 3.532, 7.242], [1.537, 0.918, 7.243], [-0.0, -0.004, 7.833], [-1.538, 2.661, 7.834], [1.537, 2.661, 7.898], [-1.529, 2.664, 9.709], [-0.001, 0.005, 9.712], [1.54, 2.665, 10.167], [-3.058, 2.665, 11.717], [-0.772, 3.986, 11.721], [-0.769, 1.345, 11.724], [1.544, 2.663, 13.416], [0.006, 0.0, 13.964], [-1.531, 2.664, 14.497], [0.774, 3.994, 16.145], [0.774, 1.332, 16.146], [3.08, 2.664, 16.146], [-1.536, 2.664, 17.817], [1.54, 2.664, 18.337], [0.002, 0.0, 18.916]]}, "structure_relaxed_in_r2scan": {"lattice_angstrom": [[4.614, 2.664, 0.0], [-4.614, 2.664, 0.0], [1.544, 0.884, 32.759]], "species": ["W", "W", "W", "Hf", "W", "Hf", "Si", "Si", "Si", "C", "C", "C", "Si", "Si", "Si", "C", "C", "C", "Si", "Si", "Si", "C", "C", "C", "Si", "Si", "Si", "C", "C", "C", "Si", "Si", "Si", "C", "C", "C", "Si", "Si", "Si", "C", "C", "C", "Si", "Si", "Si", "C", "C", "C", "Si", "Si", "Hf", "W", "W", "W", "Hf", "W", "Hf", "W", "W", "W", "Hf", "W", "Hf"], "cartesian_positions_angstrom": [[0.772, 3.118, -12.254], [-3.841, 3.102, -12.256], [-1.55, 1.779, -12.252], [-1.539, 4.441, -10.655], [-3.076, 1.776, -9.896], [0.003, 1.776, -9.825], [-0.022, 3.626, -7.898], [-2.999, 3.534, -7.898], [3.024, 3.494, -7.899], [0.001, 1.776, -7.321], [1.539, 4.44, -7.232], [-1.537, 4.44, -7.183], [0.0, 1.776, -5.392], [1.539, 4.44, -5.34], [-1.537, 4.44, -5.324], [1.53, 0.889, -4.725], [-1.532, 0.895, -4.724], [0.004, 3.544, -4.724], [1.538, 0.888, -2.832], [-1.538, 0.888, -2.832], [0.0, 3.552, -2.832], [-1.538, 2.664, -2.209], [0.0, 0.0, -2.209], [1.538, 2.664, -2.209], [-1.538, 2.664, -0.315], [0.0, 0.0, -0.315], [1.538, 2.664, -0.315], [1.538, 0.888, 0.315], [-1.538, 0.888, 0.315], [0.0, 3.552, 0.315], [1.538, 0.888, 2.203], [-1.538, 0.888, 2.203], [0.0, 3.552, 2.203], [0.0, 1.776, 2.826], [1.538, 4.44, 2.826], [-1.538, 4.44, 2.826], [-0.0, 1.776, 4.723], [1.538, 4.439, 4.723], [-1.537, 4.439, 4.723], [1.538, 0.888, 5.351], [-1.538, 0.887, 5.353], [0.001, 3.551, 5.352], [0.027, 3.536, 7.246], [3.05, 3.536, 7.248], [1.538, 0.918, 7.245], [0.001, -0.001, 7.836], [-1.538, 2.664, 7.836], [1.538, 2.664, 7.901], [-1.557, 2.664, 9.695], [0.015, 0.001, 9.696], [1.53, 2.663, 10.204], [-3.068, 2.661, 11.715], [-0.775, 3.99, 11.695], [-0.771, 1.342, 11.695], [1.535, 2.665, 13.35], [-0.001, 0.0, 13.905], [-1.534, 2.664, 14.434], [0.771, 3.995, 16.109], [0.771, 1.333, 16.108], [3.077, 2.663, 16.107], [-1.534, 2.663, 17.758], [1.542, 2.662, 18.298], [0.005, -0.001, 18.87]]}}], "notes_on_the_results": {"notes": ["the search could add or remove atoms at the chemical potentials given, as if from a reservoir, and the interface energy includes what that gained; had the two crystals been their only source, with pure elements left over, the same cells would give 0.93 J/m², or less if those elements reacted in turn"]}, "run_times": ["structure search with the learned potential PET-MAD (63 atoms): 457 s on 16 vCPUs (AMD EPYC).", "r²SCAN relaxation in our DFT code (63 atoms): 108 s on 16 vCPUs (AMD EPYC).", "r²SCAN single point in our DFT code (63 atoms): 157 s on 16 vCPUs (Intel Xeon)."]}